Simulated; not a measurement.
{"formula": "Li2TbSbS4", "space_group": "P2/m", "property": "band gap", "method": {"name": "HSE06, without phonons or spin–orbit coupling, but for the values that name the coupling", "program": "our DFT code", "known_error": "In our tests on six semiconductors with 4f electrons in the core, HSE06's gap was narrower than the measured one, mostly an edge of absorption, by 0.35 eV on average and by up to 0.6."}, "notes": ["Real 4f levels can lie within the gap, and absorb light below it.", "Coordinates of k are in the reciprocal axes of the conventional cell.", "The remaining notes are on the crystal's structure and ground state.", "Tb is calculated as trivalent, with its 4f electrons held in the core, so their moment and levels are left out. Its PAW file is pslibrary's, regenerated with an added f projector that was set by agreement with VASP.", "The ground state's values with spin–orbit coupling are our DFT code's without it, plus the changes that VASP finds in r²SCAN, since our DFT code can't add it with our PAW files that hold 4f electrons in the core."], "structure": {"cell": {"a": 6.593, "b": 3.902, "c": 6.807, "beta": 110.15}, "sites": [["Li", "1a", 0, 0, 0], ["Li", "1f", 0, 0.5, 0.5], ["Tb", "1e", 0.5, 0.5, 0], ["Sb", "1g", 0.5, 0, 0.5], ["S", "2m", 0.2495, 0, 0.7481], ["S", "2n", 0.2465, 0.5, 0.2474]], "relaxed_in": "r²SCAN", "starting_structure": "a calculated one from the Alexandria database"}, "values": {"band_gap_eV": 1.99, "gap_type": "indirect", "valence_top_at": "zone-boundary point k = (0, 0.5, 0)", "conduction_bottom_at": "zone-boundary point k = (0.5, 0, 0)", "least_direct_gap_eV": 2.43, "least_direct_gap_at": "zone-boundary point k = (0, 0, 0.5)", "band_gap_with_spin_orbit_eV": 1.94, "least_direct_gap_with_spin_orbit_eV": 2.38}, "ground_state": {"method": "r²SCAN", "program": "our DFT code", "energy_above_hull_meV_per_atom": 29, "band_gap_eV": 1.69, "band_gap_with_spin_orbit_eV": 1.64, "magnetic_order_without_4f_moments": "none"}, "notes_on_the_results": {"notes": ["The gap with spin–orbit coupling is HSE06's, less the 0.05 eV that the coupling takes from the gap in VASP's r²SCAN on this structure. That is only an estimate. The least direct gap with it is estimated in the same way. The coupling can't be added in our DFT code, since our PAW files with 4f electrons in the core are only scalar-relativistic."]}, "run_times": {"this_property": ["Our DFT code, HSE06 single point with band energies (8 atoms, 54 k-points, bands at 6 k-points): 57 s on 16 vCPUs (Intel Xeon)."]}}